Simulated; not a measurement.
{"formula": "Li2Ag2Cl5", "space_group": "Ima2", "property": "electric field gradients and quadrupole couplings", "method": {"name": "r²SCAN", "program": "dft", "known_error": "In our tests on 74 crystals, 83 quadrupole couplings of various elements lay typically 10% from the measured ones, and within 25% four times in five, though small ones can be far off."}, "notes": ["The gradients are for atoms at rest. Vzz is the tensor's principal value of largest size. A coupling is the size of eQVzz/h, for the isotope's tabulated quadrupole moment Q (Stone, IAEA, INDC(NDS)-0833, 2021). A site's number counts its element's sites in the structure's order."], "caution": "Some of these results are doubtful; see the notes after them.", "values": {"sites": {"Li": {"Vzz_1e21_V_per_m2": 0.07, "asymmetry": 0.82, "isotope": "7Li", "quadrupole_coupling_size_MHz": 0.067, "highest_NQR_line_MHz": 0.037}, "Ag1": {"Vzz_1e21_V_per_m2": -5.14, "asymmetry": 0.39}, "Ag2": {"Vzz_1e21_V_per_m2": 7.87, "asymmetry": 0.03}, "Cl1": {"Vzz_1e21_V_per_m2": 5.82, "asymmetry": 0.67, "Vzz_axis": "towards a neighbouring Ag", "isotope": "35Cl", "quadrupole_coupling_size_MHz": 11.5, "highest_NQR_line_MHz": 6.16}, "Cl2": {"Vzz_1e21_V_per_m2": 19.4, "asymmetry": 0.24, "Vzz_axis": "at 76° to its shortest bond (to Li)", "isotope": "35Cl", "quadrupole_coupling_size_MHz": 38.3, "highest_NQR_line_MHz": 19.4}, "Cl3": {"Vzz_1e21_V_per_m2": 7.91, "asymmetry": 0.54, "Vzz_axis": "along a", "isotope": "35Cl", "quadrupole_coupling_size_MHz": 15.6, "highest_NQR_line_MHz": 8.18}}}, "structure": {"cell": {"a": 18.481, "b": 6.303, "c": 7.23}, "sites": [["Li", "8c", 0.1319, 0.0166, 0], ["Ag", "4a", 0, 0, 0.3432], ["Ag", "4b", 0.25, 0.5033, 0.8682], ["Cl", "4b", 0.25, 0.6225, 0.4855], ["Cl", "8c", 0.0458, 0.7499, 0.5909], ["Cl", "8c", 0.132, 0.1839, 0.3053]], "relaxed_in": "r²SCAN", "starting_structure": "a calculated one from the Alexandria database"}, "ground_state": {"method": "r²SCAN", "program": "dft", "energy_above_hull_meV_per_atom": 68, "magnetic_order": "none"}, "notes_on_the_results": {"notes": ["By Löwdin's projections, Cl1's p orbital along the axis of Vzz holds 1.85 electrons, and the two across it 1.93 each on average; Cl2's p orbital along the axis of Vzz holds 1.66 electrons, and the two across it 1.95 each on average; Cl3's p orbital along the axis of Vzz holds 1.81 electrons, and the two across it 1.92 each on average. These counts move charge from anions to cations, so they compare only between sites with like neighbours, and to about 0.03 electron. In our tests such counts followed large changes of a gradient, but not always those of about 10%.", "At Li, Ag1 and Ag2, a coarser mesh of k-points may change the gradient by up to a quarter, or by 0.04 × 10²¹ V/m² where it is small.", "Where the asymmetry is near 1, Vzz's sign and axis say little.", "The remaining notes are on the crystal's structure and ground state.", "By the formula's charges, there are holes on its Ag or its anions, which r²SCAN may spread too far. So the real crystal may have moments or a gap, as most other salts with such holes do in our calculations."]}, "run_times": {"this_property": ["r²SCAN single point with electric field gradients, 2 runs (18 atoms): 37 s (480 k-points) and 41 s (240 k-points) on 16 vCPUs (Intel Xeon).", "r²SCAN single point (18 atoms, 240 k-points): 45 s on 16 vCPUs (Intel Xeon).", "Together these used 33 vCPU-minutes."]}}